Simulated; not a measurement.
{"formula": "LaNi2Pt3", "space_group": "P6/mmm", "property": "plasma frequency and Fermi velocity", "method": {"name": "r²SCAN", "program": "The DFT code and BoltzTraP2 26.3.1", "known_error": "In our tests on 28 metals, its plasma frequencies missed the measured ones by 13% in the median and were mostly too high, most of all in the magnets Fe and FeSn, at 1.7 and 2.6 times the measured."}, "notes": ["BoltzTraP2 interpolated the bands from 3825 irreducible k-points. The sums over the Fermi surface are at 300 K, without spin–orbit coupling. The plasma frequency is Drude's, unscreened. All electrons are taken to have one mean free path λ, which isn't calculated. Correlations that make electrons heavier are left out.", "These are the figures of the magnetic order that is given, and can change much with that order."], "caution": "The crystal's structure or ground state is in some doubt; see the notes after the results.", "structure": {"cell": {"a": 5.365, "c": 4.05}, "sites": [["La", "1a", 0, 0, 0], ["Ni", "2c", "1/3", "2/3", 0], ["Pt", "3g", 0.5, 0, 0.5]], "relaxed_in": "r²SCAN", "starting_structure": "a calculated one from the Open Quantum Materials Database"}, "values": {"plasma_frequency_eV": 3.77, "rms_fermi_velocity_1e5_m_per_s": 3.57, "resistivity_times_mean_free_path_1e-16_ohm_m2": 13.5, "lowest_plasma_frequency_eV": 3.7, "highest_plasma_frequency_eV": 3.91, "resistivity_times_mean_free_path_along_best_axis_1e-16_ohm_m2": 12.0, "resistivity_times_mean_free_path_along_worst_axis_1e-16_ohm_m2": 14.5}, "ground_state": {"method": "r²SCAN", "program": "dft", "energy_above_hull_meV_per_atom": 0, "magnetic_order": "antiferromagnetic", "kind_of_order_is_decided_in_this_method": false}, "notes_on_the_results": {"notes": ["The plasma frequency is 3.70 eV in the ab plane and 3.91 along c, with a root mean square of 3.77. On their own k-mesh, these sums have 0.72 states per eV and atom at the Fermi level.", "The resistivity times λ is 14.5 × 10⁻¹⁶ Ω m² in the ab plane and 12.0 along c, with a harmonic mean of 13.5.", "The remaining notes are on the crystal's structure and ground state.", "The magnetic order is undecided, since the lowest states are too close to rank with confidence. DFT often gives a metal weak moments that the real one lacks, so this one's may not be real.", "The moments vanish in a run with spin–orbit coupling, so the magnetic order that is given may exist only without it."]}, "run_times": {"this_property": ["r²SCAN single point with band energies, 23 runs (12 atoms, 486 k-points, spin-polarised): from 21 s (bands at 48 k-points) to 70 s (bands at 320 k-points) on 16 vCPUs (AMD EPYC), summing to 16 min.", "BoltzTraP2, band interpolation and Boltzmann transport, 5 runs (12 atoms, 20 bands): from 5 s (48 irreducible k-points) to 26 s (1,368 irreducible k-points) on 4 vCPUs (AMD EPYC), summing to 55 s.", "BoltzTraP2, band interpolation and Boltzmann transport (12 atoms, 20 bands, 3,825 irreducible k-points): 1.9 min on 32 vCPUs (AMD EPYC).", "Together these used 5.3 vCPU-hours."]}}